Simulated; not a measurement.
{"formula": "KNaV2O6", "space_group": "C2/c", "property": "phonon spectrum", "method": {"name": "harmonic phonons by finite displacements in r²SCAN", "program": "The DFT code for the forces and phonopy 4.13 for the dynamical matrices, with our own scripts for the force constants, their interpolation and the sums", "known_error": "In our tests of r²SCAN on insulators without moments, the highest optical frequency at Γ, without any longitudinal shift, was typically 1.3% from the measured one (91 crystals) and the entropy at 298 K 1.2% (62), with nine in ten within about 6 and 4%, but one soft polar mode was 30% too low. Those tests had phonopy's usual interpolation, and not this one, which hasn't been tested against measurement. It's least sure for the softest sound waves, which it can make too stiff or too soft, and so for the displacements, above all in layers, chains or molecules."}, "notes": ["The force constants are from frozen waves at 6 distinct wavevectors, on a superlattice that is at least 11 Å across.", "The LO–TO splitting is from Born charges and ε∞ found by perturbation theory with r²SCAN.", "The optical frequencies at Γ are without the shift of the longitudinal modes.", "The sums over the modes are given whether or not the crystal survives to each temperature, and leave out anharmonicity and thermal expansion.", "An instability between the calculated wavevectors could be missed, as could a weak one to a uniform strain.", "The Debye temperature is that of a Debye spectrum with the same mean frequency, and can lie far from the usual one, which rests on the sound waves.", "Wavevectors q are in the reciprocal axes of the conventional cell.", "The remaining notes are on the crystal's structure and ground state.", "In a chromate or an alkali metal's vanadate, the gap in r²SCAN can be too wide, as four were by 15 to 23% in our tests."], "structure": {"cell": {"a": 10.572, "b": 10.009, "c": 5.797, "beta": 104.45}, "sites": [["K", "4e", 0, 0.1962, 0.25], ["Na", "4e", 0, 0.5945, 0.25], ["V", "8f", 0.214, 0.0857, 0.7788], ["O", "8f", 0.1254, 0.4137, 0.1497], ["O", "8f", 0.153, 0.0148, 0.0161], ["O", "8f", 0.1562, 0.2367, 0.7154]], "relaxed_in": "r²SCAN", "starting_structure": "a measured one from the Crystallography Open Database"}, "values": {"has_imaginary_modes": false, "highest_frequency_cm-1": 1028, "optical_frequencies_at_gamma_cm-1": [47, 66, 81, 88, 89, 100, 114, 126, 126, 133, 133, 149, 152, 164, 164, 172, 177, 184, 195, 198, 206, 206, 217, 222, 225, 238, 242, 247, 254, 262, 280, 328, 331, 348, 354, 354, 363, 364, 378, 381, 384, 500, 525, 546, 564, 664, 665, 829, 851, 937, 940, 945, 950, 953, 966, 983, 989], "highest_longitudinal_frequency_at_gamma_cm-1": 1017, "frequencies_at_zone_boundary_cm-1": {"q = (1/2, 1/2, 0)": [40, 51, 56, 61, 69, 84, 92, 99, 105, 114, 119, 124, 137, 141, 151, 155, 159, 164, 170, 179, 184, 192, 200, 202, 214, 220, 226, 227, 232, 239, 248, 248, 268, 276, 336, 336, 341, 344, 359, 363, 372, 372, 383, 387, 505, 523, 549, 562, 664, 665, 852, 853, 936, 939, 948, 950, 965, 976, 991, 1018], "q = (1/2, 1/2, 1/2)": [43, 63, 75, 82, 91, 96, 96, 103, 104, 109, 121, 136, 140, 142, 147, 160, 170, 175, 183, 184, 195, 197, 201, 201, 214, 215, 225, 225, 236, 239, 241, 244, 283, 294, 294, 299, 346, 354, 358, 360, 372, 374, 376, 378, 519, 520, 540, 541, 791, 806, 810, 826, 941, 945, 960, 960, 964, 966, 972, 981], "q = (0, 0, 1/2)": [50, 50, 60, 60, 83, 83, 88, 88, 114, 114, 128, 128, 138, 138, 155, 155, 171, 171, 194, 194, 198, 198, 203, 203, 214, 214, 222, 222, 239, 239, 245, 245, 285, 285, 297, 297, 342, 342, 364, 364, 371, 371, 384, 384, 522, 522, 539, 539, 785, 785, 848, 848, 947, 947, 954, 954, 964, 964, 971, 971], "q = (1, 0, 0)": [57, 58, 73, 77, 78, 85, 91, 113, 119, 121, 124, 125, 133, 143, 146, 150, 153, 161, 168, 175, 184, 185, 194, 197, 206, 220, 227, 238, 238, 240, 247, 250, 273, 276, 333, 334, 342, 349, 358, 360, 371, 376, 381, 386, 516, 523, 552, 558, 664, 665, 826, 873, 929, 933, 939, 942, 970, 971, 993, 1028], "q = (1, 0, 1/2)": [73, 73, 88, 88, 95, 95, 99, 99, 115, 115, 135, 135, 141, 141, 151, 151, 167, 167, 177, 177, 193, 193, 207, 207, 212, 212, 226, 226, 232, 232, 240, 240, 290, 290, 300, 300, 347, 347, 365, 365, 371, 371, 375, 375, 517, 517, 543, 543, 803, 803, 811, 811, 931, 931, 957, 957, 970, 970, 986, 986]}, "dispersion_cm-1": {"(ζ, 0, 0)": {"ζ = 0": [0, 0, 0, 47, 71, 81, 88, 89, 100, 114, 126, 128, 133, 133, 149, 152, 165, 172, 172, 177, 184, 195, 198, 206, 217, 222, 222, 238, 242, 247, 248, 254, 262, 281, 328, 331, 348, 354, 354, 363, 364, 378, 381, 384, 505, 525, 546, 564, 664, 665, 829, 851, 937, 940, 950, 953, 966, 982, 989, 1017], "ζ = 1/2*": [45, 46, 59, 68, 74, 80, 86, 95, 97, 118, 126, 128, 132, 134, 152, 152, 156, 172, 175, 175, 184, 188, 196, 200, 219, 222, 227, 230, 239, 245, 246, 249, 268, 280, 330, 332, 346, 350, 359, 362, 370, 374, 378, 387, 510, 524, 548, 562, 664, 665, 829, 861, 937, 939, 942, 947, 968, 975, 990, 1025], "ζ = 1": [57, 58, 73, 77, 78, 85, 91, 113, 119, 121, 124, 125, 133, 143, 146, 150, 153, 161, 168, 175, 184, 185, 194, 197, 206, 220, 227, 238, 238, 240, 247, 250, 273, 276, 333, 334, 342, 349, 358, 360, 371, 376, 381, 386, 516, 523, 552, 558, 664, 665, 826, 873, 929, 933, 939, 942, 970, 971, 993, 1028]}, "(0, ζ, 0)": {"ζ = 0": [0, 0, 0, 47, 66, 81, 88, 89, 102, 114, 126, 126, 133, 133, 149, 155, 164, 165, 177, 179, 184, 195, 206, 206, 206, 222, 224, 225, 238, 242, 247, 256, 262, 280, 328, 331, 349, 354, 354, 363, 364, 378, 381, 392, 500, 525, 547, 564, 664, 665, 851, 876, 937, 944, 945, 950, 953, 983, 989, 1014], "ζ = 1/2*": [33, 48, 60, 62, 77, 79, 91, 93, 107, 115, 123, 131, 135, 139, 147, 151, 157, 168, 171, 173, 189, 198, 198, 202, 203, 222, 224, 227, 233, 243, 243, 254, 270, 277, 335, 339, 341, 344, 360, 360, 366, 378, 382, 388, 506, 524, 549, 562, 664, 665, 842, 874, 936, 940, 940, 947, 961, 975, 993, 1020], "ζ = 1": [57, 58, 73, 77, 78, 85, 91, 113, 119, 121, 124, 125, 133, 143, 146, 150, 153, 161, 168, 175, 184, 185, 194, 197, 206, 220, 227, 238, 238, 240, 247, 250, 273, 276, 333, 334, 342, 349, 358, 360, 371, 376, 381, 386, 516, 523, 552, 558, 664, 665, 826, 873, 929, 933, 939, 942, 970, 971, 993, 1028]}, "(0, 0, ζ)": {"ζ = 0": [0, 0, 0, 47, 67, 81, 88, 89, 100, 114, 126, 126, 133, 133, 152, 155, 165, 165, 172, 178, 184, 195, 198, 206, 210, 217, 222, 225, 238, 242, 247, 254, 262, 282, 328, 346, 348, 354, 354, 363, 364, 378, 381, 384, 500, 525, 546, 564, 664, 829, 851, 860, 937, 940, 950, 953, 959, 966, 986, 989], "ζ = 1/4*": [32, 36, 48, 61, 81, 84, 89, 102, 104, 112, 120, 126, 139, 144, 153, 158, 165, 166, 172, 180, 193, 194, 200, 201, 213, 213, 223, 230, 233, 242, 245, 252, 262, 285, 319, 331, 345, 349, 362, 364, 365, 370, 381, 386, 504, 527, 541, 557, 712, 824, 845, 856, 940, 948, 950, 955, 958, 961, 979, 984], "ζ = 1/2": [50, 50, 60, 60, 83, 83, 88, 88, 114, 114, 128, 128, 138, 138, 155, 155, 171, 171, 194, 194, 198, 198, 203, 203, 214, 214, 222, 222, 239, 239, 245, 245, 285, 285, 297, 297, 342, 342, 364, 364, 371, 371, 384, 384, 522, 522, 539, 539, 785, 785, 848, 848, 947, 947, 954, 954, 964, 964, 971, 971]}}, "density_of_states": {"bin_width_cm-1": 100, "percent_of_modes": [12, 26, 18, 16, 0, 7, 1, 2, 4, 13, 1]}, "mean_frequency_cm-1": 368, "mean_frequency_by_element_cm-1": {"K": 129, "Na": 187, "V": 405, "O": 426}, "debye_temperature_of_the_mean_frequency_K": 706, "widest_gap_cm-1": 108, "branch_groups": [{"branches": 44, "range_cm-1": [0, 392], "kinetic_energy_percent": {"O": 56, "V": 17, "K": 14, "Na": 14}}, {"branches": 4, "range_cm-1": [500, 564], "kinetic_energy_percent": {"O": 51, "V": 48}}, {"branches": 4, "range_cm-1": [664, 879], "kinetic_energy_percent": {"O": 78, "V": 22}}, {"branches": 8, "range_cm-1": [929, 1028], "kinetic_energy_percent": {"O": 76, "V": 24}}], "zero_point_energy_meV_per_atom": 68.4, "vibrational_free_energy_meV_per_atom": {"50 K": 68, "100 K": 66, "200 K": 54, "298 K": 34, "600 K": -61, "1000 K": -243}, "vibrational_entropy_J_per_K_mol_atoms": {"50 K": 2.0, "100 K": 6.7, "200 K": 15.7, "298 K": 22.6, "600 K": 37.3, "1000 K": 49.3}, "isochoric_heat_capacity_J_per_K_mol_atoms": {"50 K": 4.1, "100 K": 9.8, "200 K": 15.8, "298 K": 18.9, "600 K": 22.7, "1000 K": 24.0}, "isochoric_specific_heat_at_298_K_J_per_g_K": 0.725, "mean_on_site_force_constant_N_per_m": {"K": 44, "Na": 51, "V": 794, "O": 258}, "rms_displacement_along_one_axis_at_298_K_Å": {"K": 0.141, "Na": 0.124, "V": 0.098, "O": 0.128}, "rms_displacement_along_one_axis_at_0_K_Å": {"K": 0.063, "Na": 0.067, "V": 0.043, "O": 0.067}, "rms_displacement_by_axis_at_298_K_Å": {"K": {"a": 0.171, "b": 0.117, "c": 0.144}, "Na": {"a": 0.128, "b": 0.127, "c": 0.121}, "V": {"a": 0.098, "b": 0.108, "c": 0.086}, "O": {"a": 0.131, "b": 0.134, "c": 0.121}}}, "ground_state": {"method": "r²SCAN", "program": "dft", "energy_above_hull_meV_per_atom": 0, "magnetic_order": "none"}, "notes_on_the_results": {"notes": ["For the interpolation, each force constant, apart from the dipoles' part, which is summed by Ewald's method, is shared among its pair's periodic images, with weights that fall as the seventh power of their distance, and the shares are then adjusted to meet Born and Huang's conditions of rotational invariance and zero stress. That leaves the modes at the superlattice's own wavevectors as they were calculated.", "The zone's boundary is listed only where a wave doubles the cell. The softest mode there has 38% of its kinetic energy on V, 31% on O and 25% on K. K moves furthest.", "The dispersion's lines are in the reciprocal axes of the conventional cell, and run from Γ up to the wave that doubles the primitive cell. A point with * is interpolated, which is least sure for the lowest branches, and can make a real mode imaginary, or an imaginary one real. At ζ = 0 the longitudinal modes have their shift for that direction."]}, "run_times": {"this_property": ["r²SCAN single point (20 atoms, 4×4×4 k-mesh): 22 s on 4 vCPUs (AMD EPYC).", "r²SCAN single point, 140 runs: from 9 s (20 atoms, 4×4×4 k-mesh) to 36 s (40 atoms, 32 k-points) on 16 vCPUs, summing to 51 min.", "r²SCAN DFPT permittivity and Born charges with their ground state (20 atoms, 36 k-points, further k-points of its own for the field's response): 10 s on 16 vCPUs (AMD EPYC).", "phonopy, phonon spectrum and thermal properties from given force constants (20 atoms): 6 s on 4 vCPUs (AMD EPYC).", "phonopy, phonon spectrum and thermal properties from given force constants (20 atoms): 53 s on 1 vCPU (Intel Xeon).", "phonopy, phonon density of states from given force constants (20 atoms): 17 s on 1 vCPU (Intel Xeon).", "phonopy, phonon dispersion from given force constants (20 atoms): 1 s on 1 vCPU (Intel Xeon).", "Together these used 14 vCPU-hours."]}}